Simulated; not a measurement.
{"material": "amorphous SiO₂/largely crystalline HfO₂ with an oxide layer of 50% Rb and 50% Sr, at 10.9×10¹⁴ cations/cm²", "family": "thinner and thicker dipole layers between amorphous silica and largely crystalline hafnia", "design": {"dopant": "Rb", "codopant": "Sr", "share": 50, "cations": 12}, "added_cations_1e14_per_cm2": {"Rb": 5.44, "Sr": 5.44}, "method": "Learned potentials made this structure. NEP89 quenched the two films, and PET-MAD relaxed them, and then, with every mass set to 25 u, melted the middle of the stack at 5000 K, held it at 3200 K for 4.5 ps, cooled it to 1400 K in 9 ps and then to 100 K, and relaxed it. r²SCAN at 500 eV (PAW, Γ point, dipole correction) then relaxed it for up to 12 steps, towards 0.12 eV/Å. Atoms tagged 0 stayed where the potentials put them, and those tagged 2 moved as one body. The undoped stacks' and crystalline oxides' values were calculated beforehand in the DFT code, with the same PAW files. A threshold shift is the vacuum step of a blank, which is the same stack with a layer of HfO₂, less this stack's. The blank's layer has as many cations as this one. What HSE06 adds to the blank is taken from a blank with eight. No cell was tested for whether bonds still join the silica to the hafnia.", "check_against_measurements": "At this dose the method failed its check. With La, Al and Y, mean shifts from the blank were 0.37 V off, where predicting no shift gives 0.29, though the three came out in the measured order. From the stack with no layer, which wasn't the check's zero, they were 0.20 V off. The measured values were interpolated or scaled from other doses, and the other elements and quantities are unchecked at this one. No measured shift was compared for Rb. Measured with Sr alone, in other stacks: the most negative of five caps of unknown dose (Kirsch et al., Applied Physics Letters, 2008), whose shifts were 0.25 to 0.6 V in size (Sivasubramani et al., VLSI Symposium 2007).", "limits": "There is no silicon channel, gate metal or fixed charge, and the layer was put at the interface by hand. The potentials have no explicit long-range electrostatics. PET-MAD's energies favour large dipoles more than r²SCAN's do, so it probably exaggerates differences between layers. The slab's free faces can set its gap. The melt's height is fixed by an assumed volume for each oxide, which the added thickness mostly repeats.", "note": "This is one small glass. Its step scatters from glass to glass by 0.6 to 1.2 V, depending on the layer, so only the mean of many is a prediction. A state's shares are as the DFT code divides it among the atoms, and another division would give other shares.", "zero_of_the_shifts": "The blank only adds HfO₂ to HfO₂, which should shift nothing, yet its vacuum step lies 0.41 ± 0.05 V from that of the stack with no layer, for an unknown cause. So the zero of these shifts is unsure by about that much, and those from the blank were mostly more negative than the measured ones.", "threshold_shift_of_all_cells_V": {"mean": -2.36, "standard_error": 0.113, "cells": 120, "mean_from_the_stack_with_no_layer": -1.944}, "r2SCAN": {"vacuum_step_hafnia_less_silica_eV": 1.099, "slab_gap_eV": 2.747, "highest_filled_state_shares": {"Si": 0.0, "O": 0.96, "Hf": 0.04, "Sr": 0.0, "Rb": 0.0}, "lowest_empty_state_shares": {"Si": 0.31, "O": 0.64, "Hf": 0.0, "Sr": 0.03, "Rb": 0.02}, "threshold_shift_V": -3.214, "largest_force_left_eV_per_angstrom": 0.361, "dopants": {"Rb": {"effective_coordination_number": 4.87, "oxygen_bond_angstrom": 2.914, "share_of_its_oxygens_on_Si": 0.76, "share_of_its_oxygens_on_Hf": 0.32}, "Sr": {"effective_coordination_number": 5.4, "oxygen_bond_angstrom": 2.507, "share_of_its_oxygens_on_Si": 0.73, "share_of_its_oxygens_on_Hf": 0.38}}, "Si_O_Si_bridges": 39, "oxygens_on_one_Si": 18, "O_O_bonds": 0}, "structure_from_the_learned_potentials": {"cell_angstrom": [10.5, 10.5, 31.0], "elements": "Si O Si O Si O Si Si O O O Si O Si O O O Si O O O O Si O Si O O O O Si O O O O O O Si Si Si Si Si O O O O O Si O O O O O O O O O Si O O O Si Si O O O Si O Si O O Si Si O O Hf Hf O O Hf O Hf O O O O Hf Hf O Hf O Hf O O Hf O O O O O Hf O Hf O O O O Hf O O O O Hf O O Hf O O Hf Hf O O Hf O Hf Hf O Hf O O O Hf O O O Hf O O O O O O Hf Hf O O O Sr O Sr Rb Sr O Rb Rb Rb Sr O Rb Sr Sr O O Rb O O", "tags": "010100001111110111111101100110010010111010000111100000100001010011010010121221122121122112221112211121211111221211112211122212121221221222121222111111111111111111111", "positions_angstrom": [[3.743, 9.258, 7.461], [5.56, 3.719, 11.005], [0.996, 9.025, 6.62], [4.452, 1.286, 10.948], [5.669, 6.847, 7.627], [3.729, 0.395, 7.675], [1.188, 6.043, 6.3], [9.689, 3.949, 6.069], [7.658, 5.97, 13.642], [3.175, 10.448, 12.82], [5.006, 10.252, 15.606], [8.662, 0.39, 9.332], [1.008, 7.49, 10.234], [1.636, 4.172, 11.138], [6.398, 7.084, 9.052], [6.261, 3.402, 16.214], [1.697, 0.504, 16.253], [4.95, 3.294, 17.153], [0.368, 4.485, 10.037], [8.366, 9.09, 9.341], [4.632, 2.095, 13.423], [1.276, 3.247, 12.36], [3.985, 4.706, 6.422], [7.337, 9.379, 14.831], [0.209, 1.142, 16.29], [5.349, 4.508, 5.496], [6.988, 3.467, 7.329], [8.816, 0.975, 10.779], [0.611, 0.152, 12.969], [10.188, 5.199, 8.734], [9.614, 4.097, 7.696], [9.666, 10.454, 15.744], [8.946, 6.193, 9.019], [3.477, 3.138, 6.66], [2.045, 5.681, 11.734], [4.702, 2.614, 8.742], [4.566, 0.8, 12.508], [8.56, 5.893, 12.351], [4.402, 2.831, 10.351], [4.295, 1.884, 7.357], [5.718, 9.387, 14.387], [2.595, 9.152, 6.312], [4.532, 5.652, 7.672], [8.241, 4.316, 5.363], [0.747, 9.041, 8.23], [2.938, 3.576, 10.356], [1.055, 6.964, 11.786], [7.888, 7.002, 11.166], [1.714, 8.222, 12.602], [8.18, 1.117, 6.325], [0.695, 7.567, 5.953], [9.844, 1.242, 8.335], [0.072, 10.287, 6.131], [0.232, 5.026, 5.483], [1.744, 9.939, 10.601], [2.716, 5.594, 5.896], [6.854, 4.629, 6.178], [5.634, 1.477, 6.545], [7.288, 1.22, 8.736], [5.718, 10.207, 12.913], [9.772, 1.103, 6.683], [8.089, 0.236, 15.4], [5.046, 8.304, 7.124], [3.22, 8.6, 8.854], [10.103, 6.586, 12.401], [7.96, 7.44, 9.6], [6.85, 6.189, 6.688], [1.707, 8.763, 9.498], [0.929, 5.877, 7.911], [10.278, 2.436, 5.885], [1.757, 9.877, 12.244], [7.044, 1.832, 7.24], [6.493, 3.077, 19.973], [2.952, 3.137, 23.624], [5.285, 1.408, 20.371], [1.703, 6.629, 25.21], [5.807, 4.884, 25.634], [9.15, 3.171, 19.986], [2.551, 10.12, 21.383], [0.557, 4.88, 25.637], [1.704, 3.131, 25.21], [3.91, 3.002, 20.02], [8.202, 3.131, 23.624], [9.344, 1.446, 21.999], [7.917, 1.463, 14.397], [9.615, 8.379, 24.106], [6.954, 3.132, 25.211], [5.235, 8.487, 17.988], [2.647, 3.156, 21.516], [0.559, 8.38, 25.631], [4.366, 8.383, 24.106], [5.481, 10.133, 23.821], [5.068, 4.558, 18.169], [5.327, 4.91, 20.173], [1.215, 3.164, 19.841], [0.559, 1.382, 25.633], [8.201, 6.634, 23.624], [1.341, 0.021, 19.748], [1.602, 5.097, 21.454], [5.291, 8.312, 20.026], [3.0, 4.885, 25.582], [8.003, 6.729, 21.374], [0.229, 6.628, 23.821], [3.953, 6.631, 19.939], [6.781, 1.3, 21.764], [1.632, 8.3, 21.258], [8.019, 10.104, 21.465], [3.934, 10.273, 19.87], [0.232, 3.132, 23.82], [2.95, 10.131, 23.623], [9.343, 4.794, 22.052], [9.616, 4.88, 24.107], [4.13, 4.837, 21.933], [6.88, 4.93, 21.641], [0.007, 1.407, 20.249], [4.058, 1.381, 21.995], [8.251, 1.385, 25.582], [1.702, 10.13, 25.207], [5.697, 10.323, 17.527], [1.519, 1.44, 21.763], [4.144, 8.429, 21.901], [9.616, 1.382, 24.106], [5.808, 1.382, 25.636], [6.952, 6.632, 25.209], [7.826, 3.096, 21.573], [3.001, 8.382, 25.581], [2.803, 6.782, 21.562], [3.0, 1.383, 25.575], [9.219, 8.387, 21.965], [8.248, 4.883, 25.579], [4.366, 4.883, 24.107], [10.37, 1.66, 17.822], [8.251, 8.382, 25.582], [8.2, 10.133, 23.625], [10.413, 4.728, 20.456], [5.48, 3.132, 23.822], [2.951, 6.632, 23.624], [5.809, 8.384, 25.633], [6.4, 10.3, 19.579], [0.227, 10.131, 23.82], [6.804, 8.449, 21.405], [4.368, 1.382, 24.105], [6.954, 10.132, 25.211], [5.48, 6.634, 23.819], [3.491, 3.143, 16.481], [5.122, 1.754, 18.01], [7.641, 3.453, 9.963], [9.035, 0.088, 19.864], [2.453, 2.083, 14.415], [4.966, 6.646, 11.868], [6.568, 3.451, 13.839], [6.516, 6.602, 19.823], [6.448, 6.514, 16.318], [8.72, 9.282, 12.523], [2.642, 8.638, 15.304], [9.777, 2.138, 12.888], [8.611, 4.347, 11.875], [1.168, 4.296, 17.164], [2.602, 1.443, 18.268], [7.935, 2.502, 17.959], [7.482, 0.385, 16.917], [9.404, 6.289, 19.84], [10.334, 8.642, 18.691], [0.159, 2.437, 15.304], [5.094, 7.953, 14.262]]}, "structure_after_r2SCAN": {"cell_angstrom": [10.5, 10.5, 31.0], "elements": "Si O Si O Si O Si Si O O O Si O Si O O O Si O O O O Si O Si O O O O Si O O O O O O Si Si Si Si Si O O O O O Si O O O O O O O O O Si O O O Si Si O O O Si O Si O O Si Si O O Hf Hf O O Hf O Hf O O O O Hf Hf O Hf O Hf O O Hf O O O O O Hf O Hf O O O O Hf O O O O Hf O O Hf O O Hf Hf O O Hf O Hf Hf O Hf O O O Hf O O O Hf O O O O O O Hf Hf O O O Sr O Sr Rb Sr O Rb Rb Rb Sr O Rb Sr Sr O O Rb O O", "tags": "010100001111110111111101100110010010111010000111100000100001010011010010121221122121122112221112211121211111221211112211122212121221221222121222111111111111111111111", "positions_angstrom": [[3.743, 9.258, 7.461], [5.504, 3.793, 10.956], [0.996, 9.025, 6.62], [4.221, 1.41, 10.921], [5.669, 6.847, 7.627], [3.729, 0.395, 7.675], [1.188, 6.043, 6.3], [9.689, 3.949, 6.069], [7.694, 6.335, 13.639], [2.771, 10.804, 12.858], [4.385, 11.142, 15.501], [8.65, 0.372, 9.312], [1.063, 7.481, 10.226], [1.589, 4.209, 11.132], [6.398, 7.084, 9.052], [5.605, 4.466, 16.124], [1.098, 1.374, 16.53], [4.214, 4.524, 16.963], [0.318, 4.512, 10.049], [8.363, 9.117, 9.213], [4.254, 2.517, 13.269], [1.176, 3.205, 12.263], [3.985, 4.706, 6.422], [6.801, 10.086, 15.107], [-0.354, 2.033, 16.218], [5.349, 4.508, 5.496], [6.988, 3.467, 7.329], [8.74, 0.933, 10.768], [0.184, -0.055, 12.891], [10.188, 5.199, 8.734], [9.614, 4.097, 7.696], [9.065, 11.279, 15.928], [8.946, 6.193, 9.019], [3.477, 3.138, 6.66], [1.972, 5.69, 11.824], [4.702, 2.614, 8.742], [4.178, 1.122, 12.522], [8.511, 6.104, 12.305], [4.317, 2.936, 10.32], [4.295, 1.884, 7.357], [5.2, 10.037, 14.613], [2.595, 9.152, 6.312], [4.532, 5.652, 7.672], [8.241, 4.316, 5.363], [0.747, 9.041, 8.23], [2.881, 3.723, 10.265], [1.059, 7.031, 11.8], [7.907, 7.204, 11.133], [1.752, 8.28, 12.602], [8.18, 1.117, 6.325], [0.695, 7.567, 5.953], [9.844, 1.242, 8.335], [0.072, 10.287, 6.131], [0.232, 5.026, 5.483], [1.674, 9.963, 10.614], [2.716, 5.594, 5.896], [6.854, 4.629, 6.178], [5.634, 1.477, 6.545], [7.288, 1.22, 8.736], [5.303, 10.535, 13.012], [9.772, 1.103, 6.683], [7.519, 1.032, 15.462], [5.046, 8.304, 7.124], [3.22, 8.6, 8.854], [10.092, 6.694, 12.405], [7.97, 7.485, 9.547], [6.85, 6.189, 6.688], [1.706, 8.793, 9.512], [0.929, 5.877, 7.911], [10.278, 2.436, 5.885], [1.522, 9.938, 12.273], [7.044, 1.832, 7.24], [5.597, 4.418, 19.852], [1.974, 4.528, 23.534], [4.375, 2.76, 20.276], [0.726, 8.02, 25.12], [4.829, 6.275, 25.544], [8.269, 4.514, 19.917], [1.671, 11.515, 21.321], [-0.421, 6.271, 25.547], [0.726, 4.523, 25.12], [3.011, 4.38, 19.927], [7.224, 4.522, 23.534], [8.378, 2.813, 21.936], [7.48, 2.029, 14.226], [8.638, 9.77, 24.016], [5.976, 4.523, 25.121], [4.33, 9.799, 17.952], [1.73, 4.562, 21.441], [-0.418, 9.771, 25.54], [3.388, 9.775, 24.016], [4.503, 11.524, 23.731], [4.236, 5.802, 17.979], [4.395, 6.232, 20.055], [0.303, 4.531, 19.808], [-0.419, 2.773, 25.543], [7.223, 8.026, 23.534], [0.547, 1.537, 19.686], [0.636, 6.504, 21.35], [4.328, 9.657, 19.996], [2.022, 6.276, 25.492], [7.056, 8.097, 21.276], [-0.748, 8.019, 23.731], [3.018, 7.986, 19.84], [5.845, 2.659, 21.66], [0.73, 9.707, 21.11], [7.123, 11.482, 21.339], [3.137, 11.554, 19.865], [-0.746, 4.523, 23.73], [1.972, 11.522, 23.532], [8.387, 6.206, 21.926], [8.639, 6.271, 24.017], [3.168, 6.209, 21.821], [5.902, 6.276, 21.536], [-0.838, 2.813, 20.319], [3.116, 2.775, 21.882], [7.273, 2.776, 25.492], [0.725, 11.521, 25.117], [4.892, 11.593, 17.488], [0.585, 2.835, 21.804], [3.202, 9.771, 21.84], [8.639, 2.773, 24.016], [4.83, 2.773, 25.546], [5.974, 8.024, 25.119], [6.887, 4.471, 21.48], [2.023, 9.773, 25.491], [1.849, 8.156, 21.473], [2.022, 2.775, 25.485], [8.273, 9.77, 21.84], [7.27, 6.274, 25.489], [3.388, 6.274, 24.017], [9.621, 3.012, 17.415], [7.274, 9.774, 25.492], [7.222, 11.524, 23.535], [9.466, 6.128, 20.325], [4.502, 4.523, 23.732], [1.973, 8.023, 23.534], [4.831, 9.776, 25.543], [5.602, 11.707, 19.429], [-0.75, 11.522, 23.73], [5.868, 9.842, 21.29], [3.39, 2.773, 24.015], [5.976, 11.523, 25.121], [4.502, 8.025, 23.729], [2.813, 4.347, 16.153], [4.223, 3.009, 17.868], [7.576, 3.459, 10.006], [8.21, 1.52, 19.753], [2.246, 2.516, 14.571], [4.753, 7.428, 12.283], [6.164, 3.974, 13.772], [5.581, 7.939, 19.729], [6.056, 7.605, 16.888], [8.199, 9.414, 12.837], [2.317, 9.19, 16.149], [9.584, 2.17, 12.775], [8.467, 4.565, 11.852], [-0.057, 5.476, 15.347], [1.65, 3.126, 18.168], [7.213, 3.518, 17.99], [6.717, 1.502, 16.793], [8.428, 7.666, 19.708], [9.652, 9.997, 18.719], [-0.167, 2.919, 14.883], [4.636, 8.578, 14.693]]}, "run_times": ["melt and quench of 2 cells with the learned potential PET-MAD, 64 runs (165 atoms): 2,137 to 5,387 s each on 4 vCPUs (AMD EPYC, Intel Xeon).", "r²SCAN relaxation, 121 runs (165 atoms): 129 to 1,321 s each on 16 vCPUs (AMD EPYC, Intel Xeon).", "HSE06 single point, 4 runs (165 atoms): 450 to 978 s each on 16 vCPUs (AMD EPYC, Intel Xeon)."]}